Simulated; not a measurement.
{"formula": "Ni6ZnP", "space_group": "R-3m", "property": "magnetic ground state among collinear orders", "method": {"name": "r²SCAN", "program": "dft", "known_error": "On metals of V to Ni other than oxides and halides in our tests, it told rightly whether a magnet has a net moment or is an antiferromagnet in 82 of 96, made strong magnets' net moments 14% too large on average, and gave moments to 13 of 22 that have no magnetic order. Its competing phases and elements may have used any of our builds. Put on one zero, their energies agreed within 0.13 meV per atom in nine of ten, but about one magnetic run in fifty ended in another state."}, "notes": ["The moments are spins alone, and a site's is that within a sphere whose radius is about 0.4 of its atom's shortest bond.", "A label such as Ni1 counts that element's sites, in the structure's order.", "Plain r²SCAN's moments in the antiferromagnetic metals that we tested were about right where the measured ones are large, but 1 to 2 μB too high where those are about 2 μB or less. Plain r²SCAN also gives moments, small or large, to many metals that have no magnetic order."], "caution": "Some of these results are doubtful; see the notes after them.", "structure": {"cell": {"a": 3.937, "c": 19.266}, "sites": [["Ni", "6c", 0, 0, 0.1326], ["Ni", "6c", 0, 0, 0.261], ["Ni", "6c", 0, 0, 0.3887], ["Zn", "3a", 0, 0, 0], ["P", "3b", 0, 0, 0.5]], "relaxed_in": "r²SCAN", "starting_structure": "a calculated one from the Alexandria database"}, "values": {"magnetic_order": "antiferromagnetic", "kind_of_order_is_decided_in_this_method": false, "net_moment_μB_per_formula_unit": 0.0, "site_moments_μB": {"Ni1": [0.08, -0.08], "Ni2": [0.38, -0.38], "Ni3": [0.25, -0.25]}, "list_of_orders": [{"order": "the ground state's order (spins opposed in all of the Ni2–Ni3 pairs at 2.46 Å, all of the Ni2–Ni2 pairs at 3.61 Å and all at 4.26 Å)", "energy_meV_per_magnetic_atom": -0.9}, {"order": "no moments", "energy_meV_per_magnetic_atom": 0}]}, "ground_state": {"method": "r²SCAN", "program": "dft", "energy_above_hull_meV_per_atom": 95}, "notes_on_the_results": {"notes": ["By their coarse meshes of k-points, the list's energies can be several meV off.", "The magnetic order is undecided, since the lowest states are too close to rank with confidence. The values are for one of them. Spins are parallel out to 2.30 Å, and opposed in all of the Ni2–Ni3 pairs at 2.46 Å and in all of the Ni3–Ni3 pairs at 3.12 Å. The spins form alternating (001) layers, 2.5 to 4.0 Å apart. Only some starts reach its moments, and DFT often gives such a metal moments that the real one lacks, so this one's may not be real.", "This is the lowest state found from 21 collinear starts. The list's distances and energies, per magnetic atom, are from rougher runs with fewer k-points, on the structure relaxed from parallel spins. With the two compared states relaxed and with the full k-points, this state lies 2.5 meV per magnetic atom below the state without moments. The atoms that count as magnetic here are 2/3 of the Ni."]}}